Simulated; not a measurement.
{"formula": "ZnCl2", "space_group": "P2_1/c", "property": "Bader charges", "method": {"name": "r²SCAN+rVV10, with Bader's analysis of the density", "program": "our DFT code", "known_error": "In our tests on over 100 crystals, our DFT code's and VASP's mean charges of an element differed by 0.01 e in the median, and by about 0.3 e at most, in perchlorates, where our DFT code's match a calculation with all the electrons."}, "notes": ["A Bader charge is not an oxidation state: in a salt it's usually smaller, and in an alloy it also counts how the atoms share the space.", "Our own script averages the atoms' charges, and gives any maximum of the density on a bond between two like atoms of a non-metal or metalloid to those atoms.", "The remaining notes are on the crystal's structure and ground state.", "The gap of a halide in r²SCAN+rVV10 is typically 25 to 35% too narrow, by our tests."], "structure": {"cell": {"a": 6.449, "b": 11.085, "c": 13.63, "beta": 117.97}, "sites": [["Zn", "4e", 0.142, -0.0007, 0.311], ["Zn", "4e", 0.2668, 0.6736, 0.4321], ["Zn", "4e", 0.3554, 0.6639, 0.1855], ["Cl", "4e", 0.0247, 0.6638, 0.8733], ["Cl", "4e", 0.0377, 0.1667, 0.3744], ["Cl", "4e", 0.0454, 0.5026, 0.3774], ["Cl", "4e", 0.4551, 0.6688, 0.6211], ["Cl", "4e", 0.4564, 0.1697, 0.1258], ["Cl", "4e", 0.4638, 0.0036, 0.6246]], "relaxed_in": "r²SCAN+rVV10", "starting_structure": "a calculated one from the Materials Project"}, "values": {"mean_charges_e": {"Zn": 1.18, "Cl": -0.59}, "mean_basin_volumes_Å3": {"Zn": 12.3, "Cl": 29.7}}, "ground_state": {"method": "r²SCAN+rVV10", "program": "our DFT code", "energy_above_hull_meV_per_atom": 0, "magnetic_order": "none"}, "run_times": {"this_property": ["Our DFT code, r²SCAN+rVV10 single point with Bader charges (36 atoms, 54 k-points): 44 s on 16 vCPUs (Intel Xeon)."]}}